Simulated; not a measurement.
{"formula": "K3Sb2Cl9", "space_group": "P-3m1", "property": "effective masses", "method": {"name": "r²SCAN+rVV10 without spin–orbit coupling or phonons, as the bare bands' conductivity masses, averaged over each edge's carriers at 300 K", "program": "The DFT code and BoltzTraP2 26.3.1", "known_error": "In our tests against HSE06 with spin–orbit coupling, r²SCAN's mean masses were 8% off for the electrons of 12 semiconductors and 13% off for the holes of nine, which were mostly too light."}, "notes": ["A carrier's mass is the harmonic mean over directions.", "The distance to the next band is the least at one k-point, among the states within 0.1 eV of the edge.", "Spin–orbit coupling on its heavy atoms can change the masses markedly.", "Coordinates of k are in the reciprocal axes of the conventional cell.", "The remaining notes are on the crystal's structure and ground state.", "The gap of a halide in r²SCAN+rVV10 is typically 25 to 35% too narrow, by our tests.", "With spin–orbit coupling a gap in r²SCAN+rVV10 is usually too narrow, so it needn't be nearer the real one than the gap without."], "caution": "The crystal's structure or ground state is in some doubt; see the notes after the results.", "values": {"electron_mass_mₑ": 0.73, "electron_masses_by_direction_mₑ": {"in the ab plane": 0.87, "along c": 0.56}, "electron_density_of_states_mass_mₑ": 2.3, "effective_density_of_conduction_states_at_300_K_per_cm3": 8.9e+19, "conduction_bottom_at": "near k = (0, 0.17, 0.42)", "distance_to_the_next_conduction_band_eV": 0.0, "hole_mass_mₑ": 0.85, "hole_masses_by_direction_mₑ": {"in the ab plane": 1.7, "along c": 0.42}, "hole_density_of_states_mass_mₑ": 1.2, "effective_density_of_valence_states_at_300_K_per_cm3": 3.1e+19, "valence_top_at": "Γ", "distance_to_the_next_valence_band_eV": 2.03}, "structure": {"cell": {"a": 7.291, "c": 9.137}, "sites": [["K", "1a", 0, 0, 0], ["K", "2d", "1/3", "2/3", 0.349], ["Sb", "2d", "1/3", "2/3", 0.8065], ["Cl", "3e", 0.5, 0, 0], ["Cl", "6i", 0.1674, 0.8326, 0.6559]], "relaxed_in": "r²SCAN+rVV10", "starting_structure": "a calculated one from the Open Quantum Materials Database"}, "ground_state": {"method": "r²SCAN+rVV10", "program": "dft", "energy_above_hull_meV_per_atom": 55, "magnetic_order": "none"}, "notes_on_the_results": {"notes": ["The remaining notes are on the crystal's structure and ground state.", "Another structure of this formula, one built by analogy in space group P321, lies 10 meV per atom below the crystal."]}, "run_times": {"this_property": ["r²SCAN+rVV10 single point with band energies, 6 runs (14 atoms, 36 k-points): from 7 s (bands at 136 k-points) to 38 s (bands at 320 k-points) on 16 vCPUs, summing to 93 s.", "r²SCAN+rVV10 single point with band energies (14 atoms, 36 k-points, bands at 1 k-point): 14 s on 4 vCPUs (Intel Xeon).", "BoltzTraP2, band interpolation and Boltzmann transport (14 atoms, 4 bands, 512 irreducible k-points): 11 s on 4 vCPUs (AMD EPYC).", "Together these used 26 vCPU-minutes."]}}